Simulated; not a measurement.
{"material": "amorphous Hf₀.₈Si₀.₂O₁.₄₅N₀.₃₆ on SiGe", "family": "amorphous insulators on silicon, germanium and other cubic channels", "design": {"channel": "SiGe", "host": "Hf", "guest": "Si", "share": 0.2, "nitrogen": 0.2}, "what": "one periodic stack of amorphous Hf₀.₈Si₀.₂O₁.₄₅N₀.₃₆ and SiGe(001), with two interfaces", "formula": "Hf36Ge44N20O76Si53", "method": "A stack is periodic, with two abrupt interfaces on SiGe(001), and has no native oxide, interlayer, hydrogen or fixed charge. The insulator has just enough extra anions to take the electrons of the faces' cut bonds. The channel is an unstrained, ordered cell of eight atoms, and not a random alloy. The insulator was melted and quenched between the faces by the learned potential PET-MAD, with every mass set to 25 u, under restraints that keep the channel whole, its back bonds free of anions, the anions apart and the film unpolarised. Then r²SCAN relaxed it for up to about eight steps at one k-point, with the channel's inner planes held, and lined up the two sides by the potentials at their atoms. The insulator's edges are medians over 6 cells of the glass alone, which PET-MAD quenched and r²SCAN relaxed. They are from PBE0 with 1/ε∞ of exact exchange, in one snapshot of PET-MAD's zero-point and 300 K vibrations. The channel's edges are HSE06's at r²SCAN's lattice, with the valence edge raised as spin–orbit coupling raises r²SCAN's. The code is our DFT code, but for the channel's lattice and spin–orbit shift and the glass's ε∞, which are VASP's.", "check_against_measurements": {"summary": "This method failed its check, against internal photoemission from one group on 12 channels and photoemission from seven groups on silicon. Between channels, a change in the insulator's conduction edge over the channel's valence edge was 0.68 eV off (root mean square), where 0.5 was allowed and predicting no change gives 0.70. A change of insulator was 0.69 eV off for electrons, against 0.64, and 0.87 for holes, against 0.92. Without silica, both were about twice as far off as predicting no change. Against internal photoemission, the conduction edges of insulators other than silica lay 0.5 eV too low on silicon, on average, and 0.5 eV too high on germanium. Barriers for holes were 0.7 eV too high on average, and Al₂O₃'s and HfO₂'s on silicon 0.9 to 2.3 eV too high. Nine of the alloy channels weren't compared, SiGe among them. The channel's gap, which the barrier for electrons subtracts, is unchecked, as are the density, the permittivity and the bonds.", "properties": {}}, "caveats": ["The potential feels no long-range field, and it sets where the ions near the interface end up, and so the interface's dipole. Melting eight pairs again in r²SCAN moved their mean barriers by up to 0.7 eV, and the standard errors leave that out.", "A stack has a gap if r²SCAN gives it over 0.3 eV at its one k-point. The others are averaged in, and the mean is unsound if they are the majority.", "By our own rule, a cell is partly crystallised if its cations' strongest Bragg peak is over half a perfect crystal's. Glassy ones have 0.15 to 0.4 of it, and some lie between.", "The hybrid's gaps of these glasses can miss those of real films by about 2 eV either way. Silica's is 9.9 eV against a measured 8.9 (Afanas'ev and Stesmans, 2000)."], "this_stack": {"electron_barrier_ev": 2.347, "hole_barrier_ev": 2.063, "r2scan_gap_at_one_k_point_ev": 0.783}, "mean_of_all_stacks": {"electron_barrier_ev": 2.209, "hole_barrier_ev": 2.201, "percent_with_a_gap": 60.0}, "partly_crystallised": false, "strongest_bragg_peak_of_the_cations": 0.159, "mean_atom_of_the_channel_faces": {"bonds_to_insulator_anions": 1.938, "bonds_to_insulator_cations": 0.062, "bonds_along_the_face": 0.0, "share_with_under_four_bonds": 0.062}, "largest_force_left_ev_angstrom": 0.123, "quench_ps": 13.8, "structure_from_learned_potential": {"lattice_angstrom": [[11.106, 0.0, 0.0], [0.0, 11.106, 0.0], [0.0, 0.0, 30.869]], "sites_fractional": [["Si", 0.9763, 0.9678, 0.4569], ["Ge", 0.2603, 0.2632, 0.4492], ["Si", 0.0215, 0.5231, 0.4537], ["Ge", 0.23, 0.7295, 0.4503], ["Si", 0.5207, 0.0064, 0.4557], ["Ge", 0.7258, 0.224, 0.452], ["Si", 0.4742, 0.4674, 0.4408], ["Ge", 0.7793, 0.7629, 0.4424], ["Si", 0.1148, 0.3767, 0.4074], ["Ge", 0.3813, 0.1167, 0.4083], ["Si", 0.115, 0.8733, 0.4077], ["Ge", 0.3768, 0.6251, 0.4044], ["Si", 0.625, 0.3678, 0.4042], ["Ge", 0.8786, 0.1137, 0.4091], ["Si", 0.6235, 0.876, 0.406], ["Ge", 0.8955, 0.6225, 0.4017], ["Si", 0.9995, 0.2456, 0.3626], ["Ge", 0.2449, 0.9986, 0.3627], ["Si", 0.0079, 0.7526, 0.358], ["Ge", 0.2433, 0.4966, 0.3603], ["Si", 0.4999, 0.2447, 0.3602], ["Ge", 0.7462, 0.0014, 0.3604], ["Si", 0.5047, 0.7502, 0.3608], ["Ge", 0.75, 0.5016, 0.3611], ["Si", 0.1223, 0.125, 0.3148], ["Ge", 0.3778, 0.375, 0.3148], ["Si", 0.1223, 0.625, 0.3148], ["Ge", 0.3778, 0.875, 0.3148], ["Si", 0.6223, 0.125, 0.3148], ["Ge", 0.8778, 0.375, 0.3148], ["Si", 0.6223, 0.625, 0.3148], ["Ge", 0.8778, 0.875, 0.3148], ["Si", 0.0027, 0.0, 0.2698], ["Ge", 0.2472, 0.25, 0.2698], ["Si", 0.0027, 0.5, 0.2698], ["Ge", 0.2472, 0.75, 0.2698], ["Si", 0.5027, 0.0, 0.2698], ["Ge", 0.7472, 0.25, 0.2698], ["Si", 0.5027, 0.5, 0.2698], ["Ge", 0.7472, 0.75, 0.2698], ["Si", 0.1223, 0.375, 0.2249], ["Ge", 0.3778, 0.125, 0.2249], ["Si", 0.1223, 0.875, 0.2249], ["Ge", 0.3778, 0.625, 0.2249], ["Si", 0.6223, 0.375, 0.2249], ["Ge", 0.8778, 0.125, 0.2249], ["Si", 0.6223, 0.875, 0.2249], ["Ge", 0.8778, 0.625, 0.2249], ["Si", 0.0027, 0.25, 0.1799], ["Ge", 0.2472, 0.0, 0.1799], ["Si", 0.0027, 0.75, 0.1799], ["Ge", 0.2472, 0.5, 0.1799], ["Si", 0.5027, 0.25, 0.1799], ["Ge", 0.7472, 0.0, 0.1799], ["Si", 0.5027, 0.75, 0.1799], ["Ge", 0.7472, 0.5, 0.1799], ["Si", 0.1223, 0.125, 0.1349], ["Ge", 0.3778, 0.375, 0.1349], ["Si", 0.1223, 0.625, 0.1349], ["Ge", 0.3778, 0.875, 0.1349], ["Si", 0.6223, 0.125, 0.1349], ["Ge", 0.8778, 0.375, 0.1349], ["Si", 0.6223, 0.625, 0.1349], ["Ge", 0.8778, 0.875, 0.1349], ["Si", 0.9992, 0.0077, 0.0881], ["Ge", 0.2444, 0.2504, 0.0855], ["Si", 0.0085, 0.4955, 0.091], ["Ge", 0.2439, 0.7519, 0.0949], ["Si", 0.4986, 0.0051, 0.0917], ["Ge", 0.7447, 0.2512, 0.0866], ["Si", 0.5058, 0.497, 0.0892], ["Ge", 0.7504, 0.7478, 0.0906], ["Si", 0.1108, 0.3749, 0.0394], ["Ge", 0.3842, 0.1259, 0.0419], ["Si", 0.1299, 0.8782, 0.05], ["Ge", 0.3733, 0.6298, 0.0532], ["Si", 0.6219, 0.3799, 0.0389], ["Ge", 0.8755, 0.1294, 0.0386], ["Si", 0.6194, 0.8775, 0.0511], ["Ge", 0.8898, 0.6243, 0.0486], ["Si", 0.9648, 0.2802, 0.9895], ["Ge", 0.2827, 0.9605, 0.0019], ["Si", 0.0304, 0.7368, 0.008], ["Ge", 0.2398, 0.5262, 0.0039], ["Si", 0.5195, 0.2296, 0.9939], ["Ge", 0.7259, 0.9976, 0.9991], ["Si", 0.4853, 0.7642, 0.011], ["Ge", 0.782, 0.4958, 0.9996], ["O", 0.917, 0.513, 0.5963], ["Hf", 0.6559, 0.6145, 0.7971], ["O", 0.2067, 0.963, 0.9489], ["O", 0.4337, 0.2688, 0.9544], ["Hf", 0.9318, 0.9086, 0.6302], ["O", 0.5674, 0.4763, 0.8214], ["Hf", 0.9543, 0.8142, 0.7444], ["N", 0.3298, 0.6686, 0.5944], ["N", 0.4069, 0.8671, 0.6642], ["Hf", 0.9976, 0.0925, 0.7368], ["N", 0.8667, 0.3811, 0.9665], ["Hf", 0.4769, 0.2348, 0.6228], ["O", 0.5783, 0.3973, 0.6377], ["O", 0.1341, 0.0834, 0.5734], ["O", 0.5041, 0.2043, 0.5524], ["N", 0.3858, 0.378, 0.4712], ["Hf", 0.4353, 0.5371, 0.6183], ["N", 0.3668, 0.0928, 0.7225], ["O", 0.7726, 0.597, 0.9527], ["Hf", 0.1794, 0.6021, 0.752], ["O", 0.5965, 0.4532, 0.9223], ["Hf", 0.1234, 0.7804, 0.9221], ["O", 0.0722, 0.6393, 0.888], ["O", 0.4013, 0.3079, 0.6776], ["O", 0.4342, 0.5529, 0.6836], ["Hf", 0.8492, 0.2152, 0.8355], ["Hf", 0.8736, 0.3698, 0.5407], ["Hf", 0.9915, 0.5625, 0.6508], ["O", 0.9831, 0.803, 0.9643], ["Si", 0.0835, 0.3691, 0.697], ["N", 0.6113, 0.0985, 0.6234], ["O", 0.9931, 0.7769, 0.809], ["Si", 0.4448, 0.4002, 0.8103], ["Si", 0.4818, 0.0257, 0.7475], ["O", 0.7472, 0.7572, 0.5434], ["Hf", 0.4857, 0.5859, 0.9277], ["O", 0.0249, 0.6502, 0.727], ["Si", 0.6711, 0.6457, 0.5229], ["O", 0.9462, 0.8686, 0.5666], ["N", 0.761, 0.0229, 0.8534], ["O", 0.7587, 0.5909, 0.8701], ["Hf", 0.9283, 0.6235, 0.839], ["O", 0.9503, 0.4759, 0.4947], ["O", 0.0836, 0.9187, 0.8836], ["N", 0.5493, 0.7461, 0.8989], ["O", 0.6597, 0.2688, 0.7005], ["Hf", 0.6989, 0.9697, 0.7941], ["N", 0.7282, 0.9265, 0.9459], ["O", 0.0031, 0.2498, 0.5378], ["Si", 0.8365, 0.8705, 0.5334], ["Si", 0.0983, 0.1461, 0.5277], ["Hf", 0.4371, 0.7272, 0.7087], ["O", 0.6094, 0.7498, 0.6836], ["O", 0.7633, 0.8749, 0.6384], ["O", 0.8278, 0.585, 0.7902], ["O", 0.9829, 0.1145, 0.8657], ["O", 0.2605, 0.1694, 0.8917], ["Hf", 0.2397, 0.7765, 0.6354], ["Hf", 0.3701, 0.3013, 0.5306], ["O", 0.7622, 0.2844, 0.5018], ["Hf", 0.2287, 0.5791, 0.8564], ["O", 0.2924, 0.7274, 0.9045], ["Hf", 0.2674, 0.9404, 0.7108], ["O", 0.2921, 0.7788, 0.4986], ["N", 0.877, 0.8634, 0.4785], ["N", 0.2285, 0.2078, 0.506], ["O", 0.3242, 0.4893, 0.9564], ["Hf", 0.3097, 0.2629, 0.7337], ["O", 0.6294, 0.1363, 0.9778], ["O", 0.8398, 0.1479, 0.7064], ["O", 0.3474, 0.9207, 0.8502], ["O", 0.7333, 0.1882, 0.7833], ["O", 0.6588, 0.554, 0.7287], ["O", 0.588, 0.6123, 0.6081], ["Si", 0.7206, 0.6666, 0.7002], ["O", 0.4344, 0.2945, 0.8508], ["N", 0.6271, 0.0304, 0.729], ["O", 0.0438, 0.1978, 0.9556], ["O", 0.7354, 0.246, 0.8913], ["O", 0.8882, 0.3869, 0.8548], ["O", 0.6145, 0.1129, 0.4731], ["O", 0.9086, 0.0819, 0.6228], ["Hf", 0.5864, 0.9129, 0.6444], ["O", 0.1406, 0.4565, 0.6581], ["Hf", 0.7322, 0.7489, 0.9177], ["N", 0.2497, 0.7304, 0.7069], ["O", 0.085, 0.5368, 0.8119], ["Hf", 0.1132, 0.09, 0.9112], ["O", 0.3784, 0.3824, 0.5872], ["O", 0.2538, 0.2162, 0.7977], ["O", 0.5515, 0.6586, 0.9835], ["N", 0.1689, 0.4107, 0.7421], ["O", 0.9924, 0.2302, 0.7887], ["O", 0.5274, 0.6689, 0.5255], ["O", 0.9457, 0.4113, 0.6911], ["Hf", 0.3924, 0.1033, 0.847], ["O", 0.1303, 0.6123, 0.468], ["Hf", 0.4232, 0.8742, 0.9113], ["O", 0.6263, 0.8039, 0.8091], ["O", 0.7892, 0.7558, 0.7333], ["Hf", 0.3362, 0.346, 0.9057], ["O", 0.2636, 0.6991, 0.8072], ["O", 0.0562, 0.7356, 0.6378], ["O", 0.8008, 0.6033, 0.6626], ["O", 0.3113, 0.4673, 0.8069], ["Si", 0.2356, 0.0267, 0.6042], ["N", 0.418, 0.8837, 0.7532], ["O", 0.1068, 0.2196, 0.7025], ["Hf", 0.5947, 0.0421, 0.5507], ["O", 0.7052, 0.6445, 0.4717], ["O", 0.7186, 0.5184, 0.544], ["N", 0.4612, 0.3408, 0.7602], ["O", 0.9656, 0.935, 0.6965], ["O", 0.2816, 0.9011, 0.5828], ["O", 0.5124, 0.0579, 0.7999], ["N", 0.4021, 0.8608, 0.9801], ["Hf", 0.9324, 0.9328, 0.8439], ["Hf", 0.6699, 0.0761, 0.9081], ["Hf", 0.1307, 0.3459, 0.8066], ["Hf", 0.5417, 0.4104, 0.7065], ["O", 0.1405, 0.6532, 0.9845], ["O", 0.8641, 0.7882, 0.8759], ["O", 0.7586, 0.9947, 0.5397], ["O", 0.3854, 0.511, 0.8806], ["Si", 0.7103, 0.1622, 0.7316], ["O", 0.1819, 0.3934, 0.8729], ["O", 0.3367, 0.1267, 0.6136], ["O", 0.482, 0.6547, 0.7705], ["O", 0.1283, 0.9719, 0.7516], ["N", 0.8824, 0.9734, 0.7797], ["O", 0.0447, 0.0435, 0.4947], ["N", 0.4963, 0.0465, 0.8966], ["O", 0.177, 0.9684, 0.6494], ["O", 0.5366, 0.8923, 0.5819], ["Hf", 0.4027, 0.7846, 0.5477], ["Hf", 0.4236, 0.7935, 0.8078], ["Hf", 0.7774, 0.185, 0.6389], ["O", 0.4845, 0.9537, 0.5037], ["Hf", 0.7285, 0.4965, 0.6098], ["Hf", 0.7699, 0.4277, 0.9054], ["N", 0.7815, 0.3198, 0.5979]]}, "structure_after_r2scan": {"lattice_angstrom": [[11.106, 0.0, 0.0], [0.0, 11.106, 0.0], [0.0, 0.0, 30.869]], "sites_fractional": [["Si", 0.9753, 0.9698, 0.4555], ["Ge", 0.2586, 0.2624, 0.448], ["Si", 0.0222, 0.524, 0.4524], ["Ge", 0.2299, 0.7326, 0.4497], ["Si", 0.523, 0.0115, 0.4543], ["Ge", 0.7273, 0.2292, 0.45], ["Si", 0.4687, 0.4652, 0.4377], ["Ge", 0.7777, 0.7647, 0.4419], ["Si", 0.1151, 0.3765, 0.4069], ["Ge", 0.3796, 0.1171, 0.4079], ["Si", 0.1148, 0.8735, 0.4073], ["Ge", 0.3772, 0.6308, 0.4044], ["Si", 0.6258, 0.3695, 0.4027], ["Ge", 0.8784, 0.1169, 0.4086], ["Si", 0.6235, 0.8772, 0.406], ["Ge", 0.8936, 0.6247, 0.4016], ["Si", 0.9996, 0.2465, 0.3616], ["Ge", 0.2447, 0.9978, 0.3618], ["Si", 0.0074, 0.7525, 0.3576], ["Ge", 0.2446, 0.4969, 0.3603], ["Si", 0.4983, 0.2448, 0.3597], ["Ge", 0.7467, 0.0016, 0.36], ["Si", 0.5057, 0.7519, 0.3601], ["Ge", 0.7506, 0.5027, 0.3602], ["Si", 0.1223, 0.125, 0.3148], ["Ge", 0.3778, 0.375, 0.3148], ["Si", 0.1223, 0.625, 0.3148], ["Ge", 0.3778, 0.875, 0.3148], ["Si", 0.6223, 0.125, 0.3148], ["Ge", 0.8778, 0.375, 0.3148], ["Si", 0.6223, 0.625, 0.3148], ["Ge", 0.8778, 0.875, 0.3148], ["Si", 0.0027, 0.0, 0.2698], ["Ge", 0.2472, 0.25, 0.2698], ["Si", 0.0027, 0.5, 0.2698], ["Ge", 0.2472, 0.75, 0.2698], ["Si", 0.5027, 0.0, 0.2698], ["Ge", 0.7472, 0.25, 0.2698], ["Si", 0.5027, 0.5, 0.2698], ["Ge", 0.7472, 0.75, 0.2698], ["Si", 0.1223, 0.375, 0.2249], ["Ge", 0.3778, 0.125, 0.2249], ["Si", 0.1223, 0.875, 0.2249], ["Ge", 0.3778, 0.625, 0.2249], ["Si", 0.6223, 0.375, 0.2249], ["Ge", 0.8778, 0.125, 0.2249], ["Si", 0.6223, 0.875, 0.2249], ["Ge", 0.8778, 0.625, 0.2249], ["Si", 0.0027, 0.25, 0.1799], ["Ge", 0.2472, 0.0, 0.1799], ["Si", 0.0027, 0.75, 0.1799], ["Ge", 0.2472, 0.5, 0.1799], ["Si", 0.5027, 0.25, 0.1799], ["Ge", 0.7472, 0.0, 0.1799], ["Si", 0.5027, 0.75, 0.1799], ["Ge", 0.7472, 0.5, 0.1799], ["Si", 0.1223, 0.125, 0.1349], ["Ge", 0.3778, 0.375, 0.1349], ["Si", 0.1223, 0.625, 0.1349], ["Ge", 0.3778, 0.875, 0.1349], ["Si", 0.6223, 0.125, 0.1349], ["Ge", 0.8778, 0.375, 0.1349], ["Si", 0.6223, 0.625, 0.1349], ["Ge", 0.8778, 0.875, 0.1349], ["Si", 0.9983, 0.008, 0.0881], ["Ge", 0.2423, 0.2516, 0.0857], ["Si", 0.0047, 0.498, 0.0907], ["Ge", 0.2481, 0.7494, 0.0934], ["Si", 0.4961, 0.0067, 0.0915], ["Ge", 0.743, 0.2513, 0.086], ["Si", 0.5046, 0.4976, 0.0887], ["Ge", 0.7489, 0.7495, 0.0909], ["Si", 0.106, 0.3747, 0.0389], ["Ge", 0.3786, 0.1259, 0.0409], ["Si", 0.1284, 0.8774, 0.05], ["Ge", 0.3794, 0.6303, 0.0486], ["Si", 0.6192, 0.3805, 0.0375], ["Ge", 0.8721, 0.1274, 0.0374], ["Si", 0.6186, 0.8793, 0.0513], ["Ge", 0.8836, 0.6253, 0.0476], ["Si", 0.9591, 0.2786, 0.9889], ["Ge", 0.2796, 0.9582, 0.001], ["Si", 0.0256, 0.7384, 0.0087], ["Ge", 0.2326, 0.5268, 0.0037], ["Si", 0.5133, 0.2317, 0.9932], ["Ge", 0.7182, 0.9979, 0.9973], ["Si", 0.4936, 0.7702, 0.0071], ["Ge", 0.781, 0.4942, 0.9974], ["O", 0.9115, 0.5143, 0.5958], ["Hf", 0.6478, 0.6171, 0.7997], ["O", 0.2083, 0.9631, 0.9466], ["O", 0.4292, 0.2716, 0.9532], ["Hf", 0.9254, 0.9104, 0.6301], ["O", 0.5589, 0.4734, 0.8196], ["Hf", 0.947, 0.8155, 0.7449], ["N", 0.3241, 0.6694, 0.5936], ["N", 0.4005, 0.8669, 0.6639], ["Hf", 0.9875, 0.0929, 0.7378], ["N", 0.8577, 0.3741, 0.9653], ["Hf", 0.4723, 0.2381, 0.6217], ["O", 0.5725, 0.4005, 0.6374], ["O", 0.1313, 0.0846, 0.5717], ["O", 0.4986, 0.2033, 0.5501], ["N", 0.3853, 0.3758, 0.4689], ["Hf", 0.4303, 0.5385, 0.6183], ["N", 0.3561, 0.093, 0.7216], ["O", 0.7769, 0.5896, 0.9481], ["Hf", 0.172, 0.602, 0.7515], ["O", 0.5779, 0.472, 0.9212], ["Hf", 0.114, 0.7796, 0.9226], ["O", 0.0609, 0.643, 0.8871], ["O", 0.3956, 0.3079, 0.6765], ["O", 0.4299, 0.5542, 0.6834], ["Hf", 0.8382, 0.2179, 0.8357], ["Hf", 0.8719, 0.3741, 0.5402], ["Hf", 0.9828, 0.5651, 0.6512], ["O", 0.9776, 0.8067, 0.9656], ["Si", 0.0712, 0.3683, 0.6966], ["N", 0.6071, 0.101, 0.6215], ["O", 0.9825, 0.7783, 0.81], ["Si", 0.4342, 0.4022, 0.8087], ["Si", 0.4725, 0.0267, 0.7462], ["O", 0.742, 0.7621, 0.5406], ["Hf", 0.4589, 0.5992, 0.926], ["O", 0.0185, 0.6521, 0.7261], ["Si", 0.6673, 0.6481, 0.5214], ["O", 0.9409, 0.8728, 0.5659], ["N", 0.7513, 0.0304, 0.8526], ["O", 0.7362, 0.5954, 0.8664], ["Hf", 0.9157, 0.6251, 0.8394], ["O", 0.952, 0.4802, 0.494], ["O", 0.0702, 0.9181, 0.8849], ["N", 0.5266, 0.7533, 0.892], ["O", 0.654, 0.2702, 0.6992], ["Hf", 0.6893, 0.9742, 0.7934], ["N", 0.712, 0.927, 0.9438], ["O", 0.9984, 0.251, 0.5359], ["Si", 0.8328, 0.8749, 0.5321], ["Si", 0.0959, 0.1486, 0.5264], ["Hf", 0.431, 0.7283, 0.7097], ["O", 0.6013, 0.7492, 0.6825], ["O", 0.757, 0.8755, 0.6371], ["O", 0.8196, 0.5948, 0.7888], ["O", 0.9737, 0.1173, 0.8655], ["O", 0.2497, 0.1727, 0.8904], ["Hf", 0.2333, 0.7765, 0.6348], ["Hf", 0.3672, 0.3038, 0.5295], ["O", 0.7623, 0.2936, 0.4991], ["Hf", 0.2169, 0.5812, 0.8553], ["O", 0.2827, 0.7241, 0.9049], ["Hf", 0.2579, 0.9415, 0.7105], ["O", 0.2913, 0.7822, 0.4979], ["N", 0.876, 0.866, 0.4772], ["N", 0.2254, 0.2117, 0.5049], ["O", 0.3089, 0.4909, 0.9541], ["Hf", 0.3008, 0.2646, 0.7315], ["O", 0.6218, 0.1372, 0.9767], ["O", 0.8325, 0.1458, 0.7061], ["O", 0.3299, 0.9274, 0.8488], ["O", 0.7245, 0.1881, 0.7822], ["O", 0.6504, 0.5568, 0.7287], ["O", 0.5811, 0.6131, 0.6054], ["Si", 0.7129, 0.6676, 0.7], ["O", 0.4234, 0.2972, 0.849], ["N", 0.6176, 0.0319, 0.7268], ["O", 0.0383, 0.1965, 0.955], ["O", 0.719, 0.2515, 0.8902], ["O", 0.8725, 0.3947, 0.8544], ["O", 0.6168, 0.1189, 0.4692], ["O", 0.9002, 0.0835, 0.6217], ["Hf", 0.58, 0.9148, 0.6451], ["O", 0.1288, 0.456, 0.6576], ["Hf", 0.7077, 0.746, 0.9176], ["N", 0.2439, 0.7282, 0.7056], ["O", 0.074, 0.5382, 0.811], ["Hf", 0.1048, 0.0899, 0.9103], ["O", 0.3768, 0.3852, 0.5856], ["O", 0.2441, 0.2162, 0.7966], ["O", 0.572, 0.6865, 0.9735], ["N", 0.1577, 0.4108, 0.7411], ["O", 0.9815, 0.2334, 0.789], ["O", 0.5232, 0.6699, 0.5233], ["O", 0.9332, 0.4104, 0.6903], ["Hf", 0.3758, 0.1077, 0.843], ["O", 0.133, 0.6119, 0.4653], ["Hf", 0.4087, 0.886, 0.9094], ["O", 0.6193, 0.8087, 0.8074], ["O", 0.7841, 0.7604, 0.7304], ["Hf", 0.3284, 0.3471, 0.9041], ["O", 0.2555, 0.7012, 0.8067], ["O", 0.0491, 0.737, 0.637], ["O", 0.7924, 0.6034, 0.6622], ["O", 0.2998, 0.469, 0.8051], ["Si", 0.2316, 0.0276, 0.6032], ["N", 0.4091, 0.8849, 0.7534], ["O", 0.0954, 0.2192, 0.7017], ["Hf", 0.592, 0.0432, 0.5517], ["O", 0.702, 0.6451, 0.47], ["O", 0.7169, 0.5222, 0.5427], ["N", 0.4504, 0.3416, 0.7586], ["O", 0.958, 0.9353, 0.6962], ["O", 0.2786, 0.902, 0.5818], ["O", 0.5019, 0.0627, 0.7982], ["N", 0.4005, 0.8627, 0.9786], ["Hf", 0.9197, 0.9317, 0.8454], ["Hf", 0.6558, 0.0813, 0.9067], ["Hf", 0.1213, 0.3475, 0.8061], ["Hf", 0.5369, 0.4131, 0.7065], ["O", 0.1341, 0.6544, 0.9845], ["O", 0.8459, 0.7884, 0.8766], ["O", 0.7546, 0.9992, 0.537], ["O", 0.3756, 0.5128, 0.8781], ["Si", 0.702, 0.1628, 0.7304], ["O", 0.173, 0.3956, 0.8717], ["O", 0.3332, 0.1278, 0.6119], ["O", 0.473, 0.6565, 0.7721], ["O", 0.118, 0.9703, 0.751], ["N", 0.8734, 0.9743, 0.78], ["O", 0.0448, 0.0465, 0.4925], ["N", 0.4838, 0.0524, 0.8934], ["O", 0.1709, 0.97, 0.648], ["O", 0.5321, 0.8936, 0.5818], ["Hf", 0.4002, 0.785, 0.5481], ["Hf", 0.4164, 0.7959, 0.809], ["Hf", 0.7727, 0.1898, 0.6384], ["O", 0.4857, 0.9594, 0.5019], ["Hf", 0.7227, 0.4987, 0.6089], ["Hf", 0.751, 0.4328, 0.904], ["N", 0.7739, 0.3213, 0.5958]]}, "definitions": "The barrier for holes is the channel's valence edge less the insulator's, and that for electrons is the insulator's conduction edge less the channel's. By our own rule, the glass's valence edge passes over one filled level for every 20 anions, which in oxides usually puts it 0.2 to 0.7 eV under the highest, and with nitrogen can put it further. Its conduction edge passes over up to as many empty levels that are spread over fewer than ten atoms.", "run_times": ["r²SCAN and HSE06 on the channel's crystal in our DFT code (8 atoms): 40 s on 16 vCPUs (AMD EPYC).", "melt, quench and vibrations of the glass with PET-MAD, 6 runs (99 atoms): 924 to 2,653 s each on 4 vCPUs (AMD EPYC, Intel Xeon).", "r²SCAN relaxation of the glass in our DFT code, 6 runs (99 atoms): 152 to 981 s each on 16 vCPUs (AMD EPYC, Intel Xeon).", "levels of the glass in our DFT code, once with HSE06 and twice with dielectric-dependent PBE0, 6 runs (99 atoms): 371 to 793 s each on 16 vCPUs (AMD EPYC, Intel Xeon).", "melt and quench of the insulator on the channel with PET-MAD, 10 runs (229 atoms): 506 to 1,579 s each on 16 vCPUs (AMD EPYC, Intel Xeon).", "r²SCAN relaxation of the stack in our DFT code, 10 runs (229 atoms): 292 to 938 s each on 16 vCPUs (AMD EPYC, Intel Xeon)."]}